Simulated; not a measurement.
{"formula": "SrMg2", "space_group": "P6_3/mmc", "property": "Bader charges", "method": {"name": "r²SCAN, with Bader's analysis of the density", "program": "our DFT code", "known_error": "In our tests on over 100 crystals, our DFT code's and VASP's mean charges of an element differed by 0.01 e in the median, and by about 0.3 e at most, in perchlorates, where our DFT code's match a calculation with all the electrons."}, "notes": ["Sites are numbered by element in the order of the structure's list, and are given only where an element's atoms differ by 0.05 e or more.", "A Bader charge is not an oxidation state: in a salt it's usually smaller, and in an alloy it also counts how the atoms share the space.", "Our own script averages the atoms' charges, and gives any maximum of the density on a bond between two like atoms of a non-metal or metalloid to those atoms.", "Electrons between the atoms, as in an electride, count as an atom's unless the density has a maximum there."], "structure": {"cell": {"a": 6.462, "c": 10.423}, "sites": [["Sr", "4f", "1/3", "2/3", 0.0605], ["Mg", "2a", 0, 0, 0], ["Mg", "6h", 0.8341, 0.6682, 0.25]], "relaxed_in": "r²SCAN", "starting_structure": "a calculated one from the Materials Project"}, "values": {"mean_charges_e": {"Sr": 1.18, "Mg": -0.59}, "charges_of_unlike_sites_e": {"Mg1": -0.76, "Mg2": -0.53}, "mean_basin_volumes_Å3": {"Sr": 24.8, "Mg": 34.7}}, "ground_state": {"method": "r²SCAN", "program": "our DFT code", "energy_above_hull_meV_per_atom": 0, "magnetic_order": "none"}, "run_times": {"this_property": ["Our DFT code, r²SCAN single point with Bader charges (12 atoms, 320 k-points): 19 s on 4 vCPUs (AMD EPYC)."]}}